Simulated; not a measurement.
{"formula": "Zr2Si2TeSe", "space_group": "P4mm", "property": "relaxed structure and formation energy", "method": {"name": "r²SCAN", "program": "dft", "known_error": "On layered and molecular crystals in our tests, it missed measured formation enthalpies by 0.09 eV per atom on average, and without dispersion forces made volumes 4% too large. Its competing phases and elements may have used any of our builds. Put on one zero, their energies agreed within 0.13 meV per atom in nine of ten, but about one magnetic run in fifty ended in another state."}, "notes": ["A learned potential took the relaxation's first steps, and DFT finished it. No distortion of lower symmetry was looked for, except any that an order of spins or orbitals brings, so the crystal may be unstable against one.", "The values with spin–orbit coupling rest on a further run, with no atom moved. All the others leave it out.", "The hull is built from a list of measured and predicted phases of these elements, in the same method. Most of those were relaxed by a learned potential and then loosely by DFT, which in a few left the potential's cell as it was.", "In our tests the cohesive energies of 22 transition metals missed by 0.4 eV per atom on average, and a compound carries its elements' errors in proportion.", "The states at the Fermi level are averaged over about 0.1 eV.", "A label such as Zr1 counts that element's sites, in the structure's order.", "Our list of phases has no other structure of this formula, so none was compared."], "structure": {"cell": {"a": 3.628, "c": 9.601}, "sites": [["Zr", "1a", 0, 0, 0], ["Zr", "1b", 0.5, 0.5, 0.4474], ["Si", "2c", 0.5, 0, 0.2255], ["Te", "1a", 0, 0, 0.5942], ["Se", "1b", 0.5, 0.5, 0.8903]], "relaxed_in": "r²SCAN", "before_relaxation": {"source": "a calculated one from the Open Quantum Materials Database", "space_group": "P4mm", "cell": {"a": 3.648, "c": 9.302}, "sites": [["Zr", "1a", 0, 0, 0], ["Zr", "1b", 0.5, 0.5, 0.4625], ["Si", "2c", 0.5, 0, 0.233], ["Te", "1a", 0, 0, 0.6117], ["Se", "1b", 0.5, 0.5, 0.8884]]}}, "values": {"formation_energy_eV_per_atom": -1.042, "energy_above_hull_meV_per_atom": 9, "cohesive_energy_eV_per_atom": 5.29, "band_gap_eV": 0.0, "states_at_fermi_level_per_eV_per_atom": 0.15, "unenhanced_sommerfeld_coefficient_mJ_per_K2_per_mol_of_atoms": 0.35, "density_g_per_cm3": 5.85, "volume_Å3_per_atom": 21.06, "magnetic_order": "none", "formation_energy_with_spin_orbit_eV_per_atom": -1.04, "band_gap_with_spin_orbit_eV": 0.0, "states_at_fermi_level_with_spin_orbit_per_eV_per_atom": 0.15, "dimensions_of_bonding": 2, "is_polar": true, "nearest_neighbours_Å": {"Si–Si": 2.57, "Zr–Se": 2.77, "Zr–Si": 2.8, "Zr–Te": 2.93}, "neighbours": {"Zr1": "4 Se at 2.77 Å, 4 Si at 2.82 Å and 4 Zr at 3.63 Å", "Zr2": "4 Si at 2.80 Å, 4 Te at 2.93 Å and 4 Zr at 3.63 Å", "Si": "4 Si at 2.57 Å and 4 Zr (2 at 2.80 and 2 at 2.82 Å)", "Te": "4 Zr at 2.93 Å", "Se": "4 Zr at 2.77 Å"}, "lowest_mixture_of_other_formulas": [{"formula": "ZrSiSe", "space_group": "P4/nmm", "share_of_atoms": 0.5, "formation_energy_eV_per_atom": -1.205, "structure_is_from": "the Materials Project"}, {"formula": "ZrSiTe", "space_group": "P4/nmm", "share_of_atoms": 0.5, "formation_energy_eV_per_atom": -0.897, "structure_is_from": "the Materials Project"}], "energy_above_that_mixture_meV_per_atom": 9}, "notes_on_the_results": {"notes": ["Through its 4 Se, Zr1 shares edges with 4 Zr, and corners with 4 Zr (Zr–Se–Zr 135°). Through its 4 Te, Zr2 shares edges with 4 Zr, and corners with 4 Zr (Zr–Te–Zr 122°). That count leaves out Si.", "The strongest bonds, judged by their lengths, form layers, and the shortest contact between those is Te–Se at 3.83 Å.", "The formation energy is relative to ω-Zr (lower in r²SCAN than its usual form), diamond Si, trigonal Te and trigonal Se.", "No lower state came from starting with parallel spins.", "It has no gap, as the valence and conduction bands overlap, by at least 0.66 eV.", "With spin–orbit coupling it has no gap, as the valence and conduction bands overlap by at least 0.60 eV. Without it there is none, as they overlap by at least 0.66 eV. The two overlaps come from different k-points, so a change in them needn't all be the coupling's."]}, "run_times": {"relaxation_and_ground_state": ["The learned potential PET-MAD, first guess at the structure, which DFT may not use (6 atoms): 11 s on 4 vCPUs (AMD EPYC).", "r²SCAN single point, 4 runs (6 atoms): from 7 s (256 k-points, light settings) to 14 s (256 k-points, spin-polarised, light settings) on 4 vCPUs (AMD EPYC), summing to 41 s.", "r²SCAN relaxation (6 atoms, 300 k-points, 6 steps): 19 s on 4 vCPUs (AMD EPYC).", "r²SCAN relaxation (6 atoms, 726 k-points, 6 steps): 14 s on 16 vCPUs (AMD EPYC).", "r²SCAN single point with band energies, 3 runs (6 atoms, 384 k-points): from 12 s (bands at 27 k-points) to 20 s (bands at 178 k-points) on 4 vCPUs (AMD EPYC), summing to 44 s.", "r²SCAN single point with band energies (6 atoms, 384 k-points, bands at 549 k-points): 14 s on 16 vCPUs (AMD EPYC).", "r²SCAN single point with density of states (6 atoms, 128 k-points, 1,024-point k-mesh for the density of states): 14 s on 4 vCPUs (AMD EPYC).", "r²SCAN+SOC single point with density of states (6 atoms, 128 k-points, 1,024-point k-mesh for the density of states): 16 s on 16 vCPUs (AMD EPYC).", "r²SCAN+SOC single point with band energies (6 atoms, 128 k-points, bands at 13 k-points): 16 s on 4 vCPUs (AMD EPYC).", "Together these used 21 vCPU-minutes."]}}